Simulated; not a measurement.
{"material": "amorphous Si₉₀Mg₁₀ oxide", "family": "silicate glasses and oxynitrides", "design": {"base": "Si", "second": "Mg", "second_percent": 10, "third": null, "third_percent": 0, "fourth": null, "fourth_percent": 0, "nitrogen": 0}, "nominal_atomic_percent": {"Mg": 3.45, "O": 65.52, "Si": 31.03}, "method": "One cell of this glass, which learned potentials quenched from the melt and DFT then relaxed. One cell's values scatter about the glass's. Springs kept the hot anions from pairing. So fast a quench leaves more disorder than a real glass has, and the composition may really crystallise or unmix. VASP then calculated the cells in r²SCAN+rVV10 at one k-point, without spin. A cell counts as relaxed if no force is over 0.15 eV/Å. A learned potential proposes how the ions follow a strain or a field, and directions in which it slides are pinned. That can leave one cell's modulus a fifth too high. The moduli are Voigt's averages, an upper bound. Neighbours are counted within 1.32 times the cation's usual distance to its three nearest anions, and their means are over the cations. The mean bond length averages each kind of bond's median. The formation energy is from the elements' crystals and molecules, whose runs had their own cutoff and k-meshes, with no correction. The electrons' responses are plain r²SCAN's. The spectrum is of independent electrons on a finer mesh, with the empty bands raised by HSE06's shift. Tauc's line is fitted where α is 30,000 to 200,000 per cm, and no gap is given where it ends well below the cells' lowest transitions. The index is at 633 nm, from ε∞ in a finite field, with that spectrum's dispersion.", "check_against_measurements": {"summary": "Against measurements on dense films and bulk glasses of oxides and oxynitrides, this method's mean error, and its root-mean-square error in a change, were: density 1% low and 5% (45 cases); Young's modulus 18% low and 21% (29 cases); index 1% high and 3% (34 cases); dielectric constant κ 3% low and 37% (76 cases); Tauc gap 13% low and 23% (31 cases, and 1 with no value). Over amorphous materials of all sorts, they were 1% high and 2% for 50 bond lengths, and 1% high and 13% for 53 coordination numbers. No formation energy or thermal conductivity was compared.", "properties": {"density": {"bar": "met", "least_change_taken_as_resolved": "12%"}, "Young's modulus": {"bar": "missed, with an error in a change of 21% (23% among films), against a bar of 11% and 64% for predicting no change", "least_change_taken_as_resolved": "26%"}, "refractive index": {"bar": "missed, with an error in a change of 4.1% among films, against a bar of 3.5% and 19% for predicting no change", "least_change_taken_as_resolved": "7%"}, "dielectric constant κ": {"bar": "missed, with an error in a change of 37% (45% among films), against a bar of 15% and 90% for predicting no change", "least_change_taken_as_resolved": "57%"}, "Tauc gap": {"bar": "missed, with an error in a change of 23%, against a bar of 9% and 39% for predicting no change", "least_change_taken_as_resolved": "26%"}, "mean bond length": {"bar": "missed, with an error in a change of 2.7% among films, against a bar of 2% and 22% for predicting no change", "least_change_taken_as_resolved": "4%"}, "mean coordination number": {"bar": "missed, with an error in a change of 13% (15% among films), against a bar of 10% and 69% for predicting no change", "least_change_taken_as_resolved": "17%"}}}, "atoms_in_the_cell": {"Mg": 3, "O": 65, "Si": 31}, "density_g_per_cm3": 2.35, "youngs_modulus_gpa": 81.409, "mean_coordination": 4.059, "mean_bond_length_angstrom": 1.663, "formation_energy_ev_per_atom": -2.97, "static_dielectric_constant": 4.427, "refractive_index": 1.493, "tauc_gap_ev": 7.484, "bulk_modulus_gpa": 47.839, "shear_modulus_gpa": 33.464, "electronic_dielectric_constant": 2.204, "hse06_gap_between_levels_at_gamma_ev": 5.865, "failures": [], "structure_from_the_learned_potential": {"cubic_cell_side_angstrom": 11.214, "positions_angstrom": {"Mg": [[11.129, 6.634, 1.891], [5.814, 5.588, 10.613], [9.55, 7.04, 4.303]], "O": [[10.354, 0.952, 5.656], [9.362, 6.065, 0.854], [7.447, 9.837, 9.078], [7.083, 1.238, 1.875], [9.962, 5.444, 5.727], [8.319, 8.442, 11.159], [0.347, 10.178, 2.21], [2.108, 10.556, 4.105], [3.648, 5.397, 10.924], [8.128, 8.142, 5.032], [10.489, 5.102, 8.769], [1.844, 9.557, 8.39], [1.431, 4.804, 5.751], [6.204, 9.49, 6.815], [9.742, 3.258, 7.126], [6.782, 5.768, 1.051], [2.939, 2.972, 10.164], [7.944, 5.132, 7.374], [8.039, 7.793, 7.716], [1.477, 6.437, 0.932], [9.686, 2.513, 9.551], [4.79, 1.059, 0.441], [10.044, 8.073, 2.656], [5.854, 3.826, 3.493], [5.448, 3.684, 10.786], [3.012, 3.247, 7.305], [10.42, 7.321, 10.072], [9.187, 1.617, 3.443], [3.852, 5.471, 6.552], [8.965, 10.543, 2.211], [8.372, 3.871, 11.213], [0.268, 7.456, 7.709], [4.176, 9.819, 1.06], [10.862, 3.336, 4.543], [3.475, 3.605, 4.584], [3.141, 8.181, 3.711], [7.286, 1.595, 10.477], [4.094, 5.757, 3.434], [8.595, 10.379, 6.711], [4.266, 10.401, 8.345], [7.503, 5.967, 4.006], [7.943, 6.246, 9.795], [8.36, 4.147, 2.557], [9.425, 1.534, 0.779], [11.187, 5.876, 3.66], [6.717, 10.509, 0.278], [5.739, 8.319, 10.591], [2.745, 10.941, 10.486], [2.378, 1.019, 8.345], [0.805, 3.039, 8.603], [7.955, 3.703, 5.171], [3.763, 3.652, 1.734], [4.516, 7.365, 1.517], [6.061, 6.698, 6.019], [10.173, 9.892, 4.482], [5.707, 7.91, 3.762], [11.032, 9.977, 6.968], [4.174, 7.913, 7.454], [1.583, 6.14, 9.511], [3.93, 9.857, 5.721], [2.503, 0.522, 1.757], [0.595, 1.299, 3.387], [1.681, 8.555, 5.846], [5.829, 6.159, 8.453], [3.161, 7.911, 10.616]], "Si": [[2.35, 2.607, 8.662], [7.342, 4.354, 3.806], [7.639, 9.378, 7.526], [3.542, 0.025, 0.635], [4.897, 6.524, 7.105], [4.269, 4.162, 3.226], [2.721, 9.268, 4.826], [9.004, 7.042, 10.783], [0.105, 6.482, 8.995], [10.151, 9.647, 2.862], [4.359, 7.302, 3.106], [10.496, 3.476, 8.548], [8.881, 4.353, 6.331], [0.929, 8.865, 7.247], [1.402, 0.026, 2.833], [6.409, 0.875, 0.429], [10.558, 1.79, 4.278], [7.476, 6.381, 8.237], [7.076, 9.289, 10.552], [4.39, 8.41, 0.317], [6.842, 7.3, 4.725], [8.108, 4.945, 1.159], [4.635, 9.438, 7.103], [2.778, 10.781, 8.892], [3.953, 3.776, 0.036], [8.671, 0.92, 2.091], [0.076, 4.849, 4.865], [9.993, 10.606, 5.923], [8.685, 2.363, 10.797], [2.943, 4.234, 6.012], [2.401, 6.472, 10.886]]}}, "structure_relaxed_by_dft": {"cubic_cell_side_angstrom": 11.191, "positions_angstrom": {"Mg": [[11.117, 6.616, 1.893], [5.822, 5.573, 10.599], [9.544, 7.037, 4.292]], "O": [[10.35, 0.963, 5.651], [9.361, 6.045, 0.861], [7.456, 9.821, 9.068], [7.052, 1.258, 1.87], [9.929, 5.438, 5.718], [8.31, 8.43, 11.16], [0.331, 10.168, 2.188], [2.088, 10.539, 4.096], [3.653, 5.384, 10.884], [8.124, 8.136, 5.016], [10.453, 5.087, 8.754], [1.844, 9.516, 8.368], [1.421, 4.8, 5.766], [6.195, 9.464, 6.811], [9.73, 3.241, 7.103], [6.783, 5.767, 1.06], [2.949, 2.953, 10.14], [7.923, 5.11, 7.373], [8.031, 7.774, 7.703], [1.488, 6.429, 0.93], [9.674, 2.496, 9.531], [4.765, 1.062, 0.427], [10.017, 8.053, 2.638], [5.833, 3.815, 3.481], [5.46, 3.673, 10.787], [3.014, 3.229, 7.287], [10.402, 7.311, 10.051], [9.156, 1.613, 3.446], [3.85, 5.454, 6.539], [8.916, 10.516, 2.213], [8.368, 3.863, 11.189], [0.254, 7.426, 7.678], [4.163, 9.797, 1.053], [10.832, 3.346, 4.528], [3.448, 3.596, 4.569], [3.139, 8.175, 3.69], [7.266, 1.593, 10.441], [4.079, 5.746, 3.425], [8.582, 10.368, 6.696], [4.262, 10.385, 8.344], [7.491, 5.946, 4.009], [7.927, 6.238, 9.79], [8.35, 4.125, 2.558], [9.401, 1.522, 0.781], [11.182, 5.888, 3.668], [6.702, 10.5, 0.282], [5.736, 8.306, 10.561], [2.717, 10.912, 10.467], [2.358, 1.005, 8.315], [0.812, 3.044, 8.592], [7.928, 3.682, 5.167], [3.738, 3.641, 1.725], [4.509, 7.342, 1.5], [6.053, 6.697, 6.012], [10.161, 9.881, 4.466], [5.701, 7.893, 3.748], [11.018, 9.954, 6.945], [4.158, 7.899, 7.445], [1.578, 6.118, 9.486], [3.914, 9.843, 5.716], [2.493, 0.528, 1.754], [0.588, 1.315, 3.367], [1.677, 8.517, 5.821], [5.816, 6.147, 8.447], [3.158, 7.898, 10.576]], "Si": [[2.351, 2.592, 8.642], [7.323, 4.336, 3.8], [7.634, 9.361, 7.513], [3.523, 0.023, 0.63], [4.889, 6.512, 7.096], [4.249, 4.15, 3.216], [2.712, 9.252, 4.811], [8.992, 7.03, 10.777], [0.099, 6.463, 8.973], [10.116, 9.628, 2.848], [4.354, 7.289, 3.091], [10.477, 3.462, 8.528], [8.854, 4.337, 6.323], [0.926, 8.832, 7.224], [1.386, 0.032, 2.822], [6.384, 0.888, 0.422], [10.533, 1.799, 4.269], [7.463, 6.365, 8.229], [7.073, 9.278, 10.539], [4.385, 8.393, 0.305], [6.838, 7.29, 4.714], [8.104, 4.93, 1.164], [4.627, 9.423, 7.096], [2.763, 10.749, 8.873], [3.953, 3.764, 0.033], [8.637, 0.917, 2.094], [0.075, 4.852, 4.867], [9.98, 10.593, 5.908], [8.669, 2.352, 10.771], [2.934, 4.223, 6.004], [2.404, 6.459, 10.853]]}}, "run_times": ["melt and quench on the learned potential PET-MAD-S 1.6, 4 runs (99 to 101 atoms): 3,915 to 6,703 s each on 4 vCPUs (AMD EPYC, Intel Xeon).", "r²SCAN+rVV10 relaxation in VASP, 6 runs (99 to 101 atoms): 216 to 407 s each on 16 vCPUs (AMD EPYC, Intel Xeon).", "r²SCAN response to a field in VASP, 4 runs (99 to 101 atoms): 1,406 to 1,574 s each on 16 vCPUs (AMD EPYC).", "r²SCAN+rVV10 force constants in VASP, 4 runs (99 to 101 atoms): 446 to 697 s each on 16 vCPUs (AMD EPYC, Intel Xeon).", "r²SCAN+rVV10 elastic constants in VASP, 6 runs (99 to 101 atoms): 618 to 1,498 s each on 16 vCPUs (AMD EPYC, Intel Xeon).", "HSE06 levels in VASP, 4 runs (99 to 101 atoms): 126 to 330 s each on 16 vCPUs (AMD EPYC, Intel Xeon).", "r²SCAN optical spectrum in VASP, 4 runs (99 to 101 atoms): 366 to 690 s each on 16 vCPUs (AMD EPYC).", "melt and quench on the learned potential PET-MAD-S 1.6 (with VASP's single points, to correct its pressure), 2 runs (99 to 101 atoms): 9,168 to 9,471 s each on 4 vCPUs (AMD EPYC).", "r²SCAN response to a field in VASP (again, by damped steps, as the Born charges had missed their sum rule), 2 runs (99 to 101 atoms): 947 to 2,259 s each on 16 vCPUs (AMD EPYC, Intel Xeon)."]}